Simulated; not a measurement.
{"formula": "Co2NiGa4", "space_group": "I4/mmm", "property": "orbital make-up of the electronic states", "method": {"name": "r²SCAN, with Löwdin's projections of the states", "program": "our DFT code", "known_error": "In our tests on 61 crystals, our DFT code and VASP agreed within 0.05 eV on a centre and 1 point on a share nine times in ten, but another choice of orbitals often changes a share by 10 to 60% of itself, and typically moves a centre by 0.1 eV, or by 0.3 for an early metal's d and 0.7 for a metal's p."}, "notes": ["Our DFT code projects the states on free atoms' orbitals, made orthogonal by Löwdin's method, and our own script averages over energy, so counts and shares are approximate.", "A shell's centre is the mean energy of the middle 80% of its filled states, over all its element's atoms, and its marks are the means around their 10% and 90% points. Its count includes its share of the bonds, so a formally empty shell has one too.", "Energies are from the Fermi level, and states are counted down to −12 eV, or −17 for Ga 4s and Ga 4p. A shell may have gaps between its marks, so its centre is a mean and needn't be a level. Weight in a distant band can pull a mark far out, and the centre too.", "Densities of states are of both spins, and are converged to about 5%, except beside narrow peaks and in dips. Those at the Fermi level are averaged over about 0.1 eV, so beside a steep edge they take in its tail.", "The rest of the states lies in shells that aren't named, such as most elements' outer s, or in no orbital, as between the atoms. Most metals' empty p shells aren't projected on, so their neighbours' counts and shares take in part of that weight.", "The remaining notes are on the crystal's structure and ground state.", "r²SCAN puts the magnetic metals Cr, Fe and Co too low in energy beside many of their compounds, so one that has been made can seem unstable, most of all where that element is among its competing phases.", "r²SCAN can give a metal moments that are too large, or that the real one lacks, and can choose the wrong order."], "structure": {"cell": {"a": 5.691, "c": 5.647}, "sites": [["Co", "4c", 0, 0.5, 0], ["Ni", "2a", 0, 0, 0], ["Ga", "8f", 0.25, 0.25, 0.25]], "relaxed_in": "r²SCAN", "starting_structure": "a calculated one from the Alexandria database"}, "values": {"filled_shells": {"Co 3d": {"electrons_per_atom": 8.0, "centre_eV": -2.01, "lower_mark_eV": -4.0, "upper_mark_eV": -0.8}, "Ni 3d": {"electrons_per_atom": 8.9, "centre_eV": -2.43, "lower_mark_eV": -4.1, "upper_mark_eV": -1.3}, "Ga 4s": {"electrons_per_atom": 1.1, "centre_eV": -7.53, "lower_mark_eV": -10.7, "upper_mark_eV": -4.1}, "Ga 4p": {"electrons_per_atom": 2.3, "centre_eV": -4.46, "lower_mark_eV": -9.1, "upper_mark_eV": -1.2}}, "states_at_the_fermi_level_per_eV_per_atom": 0.43, "mean_states_per_eV_per_atom_in_ranges_from_the_fermi_level": {"−1.5 to 0 eV": 0.77, "−0.3 to 0 eV": 0.43, "0 to 0.3 eV": 0.4, "0 to 1.5 eV": 0.4}, "shares_at_the_fermi_level_percent": {"Co 3d": 48, "Ga 4p": 30, "Ni 3d": 13, "Ga 4s": 4, "the rest": 5}, "states_at_the_fermi_level_per_eV_per_atom_of_its_element": {"Co 3d": 0.72, "Ni 3d": 0.4, "Ga 4s": 0.028, "Ga 4p": 0.22}}, "ground_state": {"method": "r²SCAN", "program": "our DFT code", "energy_above_hull_meV_per_atom": 57, "magnetic_order": "antiferromagnetic"}, "notes_on_the_results": {"notes": ["Within 1.5 eV of the Fermi level the density of states, per eV and atom and averaged over about 0.1 eV, is highest (1.77) at the lower end of that range. Within 1.5 eV of the Fermi level it is lowest (0.24) at the upper end of that range."]}, "run_times": {"this_property": ["Our DFT code, r²SCAN single point with density of states (14 atoms, 252 k-points, 12×12×12 k-mesh for the density of states, spin-polarised): 82 s on 16 vCPUs (AMD EPYC)."]}}